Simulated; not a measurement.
{"formula": "CH4NaO7P2Sm", "space_group": "P2_1/c", "property": "band gap", "method": {"name": "HSE06, without phonons or spin–orbit coupling", "program": "our DFT code"}, "notes": ["Real 4f levels can lie within the gap, and absorb light below it.", "The remaining notes are on the crystal's structure and ground state.", "Sm is calculated as trivalent, with its 4f electrons held in the core, so their moment and levels are left out. Its PAW file is pslibrary's, regenerated with an added f projector that was set by agreement with VASP.", "Sm's empty 4f level may really lie below the conduction band, and narrow the gap."], "structure": {"cell": {"a": 6.662, "b": 14.883, "c": 6.66, "beta": 90.45}, "sites": [["Na", "4e", 0.1905, 0.0307, 0.135], ["Sm", "4e", 0.3258, 0.5969, 0.1052], ["H", "4e", -0.0032, 0.1955, 0.2498], ["H", "4e", 0.1443, 0.7095, 0.4353], ["H", "4e", 0.1843, 0.2074, 0.8935], ["H", "4e", 0.317, 0.2462, 0.6813], ["C", "4e", 0.291, 0.1879, 0.7772], ["P", "4e", 0.175, 0.0998, 0.6326], ["P", "4e", 0.4702, 0.6598, 0.6066], ["O", "4e", 0.0083, 0.6391, 0.9702], ["O", "4e", 0.0707, 0.6637, 0.3579], ["O", "4e", 0.1319, 0.0208, 0.7744], ["O", "4e", 0.3253, 0.0631, 0.4759], ["O", "4e", 0.3587, 0.598, 0.749], ["O", "4e", 0.3621, 0.7494, 0.5711], ["O", "4e", 0.4873, 0.113, 0.0937]], "relaxed_in": "r²SCAN+rVV10", "starting_structure": "a measured one from the Crystallography Open Database"}, "values": {"band_gap_eV": 7.27, "gap_type": "direct", "valence_top_at": "Γ", "conduction_bottom_at": "Γ", "least_direct_gap_eV": 7.27}, "ground_state": {"method": "r²SCAN+rVV10", "program": "our DFT code", "energy_above_hull_meV_per_atom": 59, "band_gap_eV": 6.05, "magnetic_order_without_4f_moments": "none"}, "notes_on_the_results": {"on_the_method": {"known_error": "In our tests on 19 crystals other than halides to which it gave over 6 eV, HSE06 missed the measured gap, mostly an edge of absorption, by 0.65 eV on average, and was usually too narrow."}}, "run_times": {"this_property": ["Our DFT code, HSE06 single point with band energies (64 atoms, 8 k-points, bands at 4 k-points): 3.4 min on 32 vCPUs (AMD EPYC)."]}}